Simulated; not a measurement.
{"formula": "Sc2Zr2N3", "space_group": "C2/m", "property": "electron–phonon coupling and superconductivity", "method": {"name": "Harmonic phonons and their coupling to the electrons by linear response in r²SCAN, without spin–orbit coupling, and then the isotropic Eliashberg equations, with an assumed μ* of 0.13, the conventional value (arXiv:cond-mat/9604124), which we take at the phonons' root mean square energy", "program": "dft", "known_error": "In our tests on 39 superconductors it gave 0.3 to 5.5 times the measured transition temperature, and typically 1.3 times, on 20 its λ was typically 1.5 times the value inferred from experiment, and a few metals that hardly superconduct, or don't, got transitions of up to 12 K."}, "notes": ["The mesh of phonons stands for a supercell 11 Å wide. The electrons' smearing of 0.4 eV, with which the phonons were calculated, can hide a weak charge-density wave. For the sums over the Fermi surface, the phonons and their coupling were interpolated onto a much denser mesh.", "The anisotropic transition temperature is from equations that let the gap vary over the Fermi surface, and follow the density of states away from the Fermi level.", "A transition temperature of zero means that none was found down to 0.1 K."], "caution": "Some of these results are doubtful; see the notes after them.", "structure": {"cell": {"a": 10.711, "b": 3.237, "c": 5.571, "beta": 101.11}, "sites": [["Sc", "4i", 0.3734, 0, 0.1184], ["Zr", "4i", 0.1334, 0, 0.3643], ["N", "2a", 0, 0, 0], ["N", "4i", 0.2491, 0, 0.7554]], "relaxed_in": "r²SCAN", "starting_structure": "a calculated one from the Alexandria database"}, "values": {"electron_phonon_coupling_lambda": 0.32, "lambda_by_the_element_that_moves": {"Sc": 0.08, "Zr": 0.13, "N": 0.1}, "three_lowest_branches_share_of_lambda_percent": 26, "most_strongly_coupled_share_of_the_zone_that_gives_half_of_lambda_percent": 38, "superconducting_temperature_K": 0.0, "superconducting_temperature_at_other_mu_star_K": {"0.10": 0.25, "0.16": 0}, "superconducting_temperature_anisotropic_K": 0.15, "sommerfeld_coefficient_with_phonon_enhancement_mJ_per_K2_per_mol_of_formula_units": 6.4, "states_of_both_spins_at_fermi_level_per_eV_per_atom": 0.3, "plasma_energy_eV": 3.0, "root_mean_square_fermi_speed_1e6_m_per_s": 0.4, "coupling_weighted_logarithmic_mean_phonon_energy_meV": 32, "coupling_weighted_root_mean_square_phonon_energy_meV": 40, "lambda_times_mean_square_phonon_energy_meV2": 500, "phonon_energy_below_which_half_of_lambda_lies_meV": 30, "highest_phonon_energy_meV": 69}, "ground_state": {"method": "r²SCAN", "program": "dft", "energy_above_hull_meV_per_atom": 77, "magnetic_order": "none"}, "notes_on_the_results": {"notes": ["The density of states is averaged over much less than 0.1 eV, and a mean over that range differs from it.", "With an eighth of the points on the mesh for the Fermi surface, λ comes out within 1%. The density of states on the mesh for the Fermi surface is 6% below the converged one, so λ is probably about as much too low. The figure that is given for the states at the Fermi level is the converged one, and not the mesh's. There were 2 runs, in which the phonons' mesh, the k-points and the Fermi surface's mesh stood for supercells of the following widths. At 11, 33 and 89 Å, the Fermi surface wasn't well resolved, and λ was 0.31. The run at 11, 33 and 133 Å gave this result. The phonons' own mesh wasn't refined. At q = (0, 0, 0.5), q = (0.5, 0.5, 0) and q = (1, 0, −0.5) in the reciprocal axes of the cell that is given, where a distortion would double the primitive cell, the phonons are merely interpolated, so an instability there could be missed."]}, "run_times": {"this_property": ["r²SCAN single point (7 atoms, 96 k-points): 5 s on 4 vCPUs (Intel Xeon 6975P-C).", "r²SCAN single point (7 atoms, 972 k-points): 14 s on 16 vCPUs (Intel Xeon).", "r²SCAN relaxation (7 atoms, 432 k-points, 2 steps): 10 s on 4 vCPUs (Intel Xeon 6975P-C).", "r²SCAN DFPT electron–phonon coupling with its ground state, Boltzmann resistivity and Eliashberg equations, 2 runs (7 atoms, 324 k-points, 12-point q-mesh): 31 min (6,144-point fine k- and q-mesh) and 35 min (20,736-point fine k- and q-mesh) on 60 vCPUs (AMD EPYC).", "Together these used 66 vCPU-hours."]}}